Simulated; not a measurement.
{"formula": "La2Pd4AgAs3", "space_group": "P-4m2", "property": "relaxed structure and formation energy", "method": {"name": "r²SCAN", "program": "dft", "known_error": "On compounds other than oxides and halides in our tests, it missed measured formation enthalpies by 0.06 eV per atom and volumes by 1.6% on average. Its competing phases and elements may have used any of our builds. Put on one zero, their energies agreed within 0.13 meV per atom in nine of ten, but about one magnetic run in fifty ended in another state."}, "notes": ["A learned potential took the relaxation's first steps, and DFT finished it. No distortion of lower symmetry was looked for, except any that an order of spins or orbitals brings, so the crystal may be unstable against one.", "The hull is built from a list of measured and predicted phases of these elements, in the same method. Most of those were relaxed by a learned potential and then loosely by DFT, which in a few left the potential's cell as it was.", "In our tests the cohesive energies of 22 transition metals missed by 0.4 eV per atom on average, and a compound carries its elements' errors in proportion.", "The states at the Fermi level are averaged over about 0.1 eV.", "A label such as Pd1 counts that element's sites, in the structure's order.", "Our list of phases has no other structure of this formula, so none was compared."], "values": {"formation_energy_eV_per_atom": -0.902, "energy_above_hull_meV_per_atom": 73, "cohesive_energy_eV_per_atom": 4.48, "band_gap_eV": 0.0, "states_at_fermi_level_per_eV_per_atom": 0.38, "unenhanced_sommerfeld_coefficient_mJ_per_K2_per_mol_of_atoms": 0.9, "density_g_per_cm3": 8.66, "volume_Å3_per_atom": 19.87, "magnetic_order": "none", "dimensions_of_bonding": 3, "is_polar": false, "nearest_neighbours_Å": {"Pd–As": 2.43, "Pd–Ag": 2.6, "La–As": 3.3}, "neighbours": {"La": "6 As (4 at 3.30 and 2 at 3.47 Å), 8 Pd (4 at 3.32 and 4 at 3.35 Å) and 2 Ag at 3.47 Å [1 more As at 3.85 Å]", "Pd1 and Pd2": "4 As at 2.57 Å, 4 Pd at 3.10 Å and 4 La at 3.32 Å [PdAs₄ tetrahedron, angles 106 to 117°]", "Pd3": "3 As (1 at 2.43 and 2 at 2.60 Å), 2 Ag at 2.60 Å and 4 La at 3.35 Å", "Ag": "4 Pd at 2.60 Å, 4 As at 3.10 Å and 4 La at 3.47 Å", "As1": "4 Pd at 2.60 Å, 4 Ag at 3.10 Å and 4 La at 3.47 Å", "As2": "5 Pd (1 at 2.43 and 4 at 2.57 Å) and 4 La at 3.30 Å"}, "lowest_mixture_of_other_formulas": [{"formula": "LaPd3As2", "space_group": "C2/m", "share_of_atoms": 0.6, "formation_energy_eV_per_atom": -0.926, "structure_is_by_analogy": true}, {"formula": "LaPdAs", "space_group": "P6_3/mmc", "share_of_atoms": 0.3, "formation_energy_eV_per_atom": -1.398, "structure_is_from": "the Materials Project"}, {"formula": "Ag", "share_of_atoms": 0.1}], "energy_above_that_mixture_meV_per_atom": 73}, "structure": {"cell": {"a": 4.38, "c": 10.356}, "sites": [["La", "2g", 0, 0.5, 0.2406], ["Pd", "1a", 0, 0, 0], ["Pd", "1b", 0.5, 0.5, 0], ["Pd", "2g", 0, 0.5, 0.6351], ["Ag", "1c", 0.5, 0.5, 0.5], ["As", "1d", 0, 0, 0.5], ["As", "2g", 0, 0.5, 0.8693]], "relaxed_in": "r²SCAN", "before_relaxation": {"source": "a calculated one from the Alexandria database", "space_group": "P-4m2", "cell": {"a": 4.338, "c": 10.731}, "sites": [["La", "2g", 0, 0.5, 0.2405], ["Pd", "1a", 0, 0, 0], ["Pd", "1b", 0.5, 0.5, 0], ["Pd", "2g", 0, 0.5, 0.6428], ["Ag", "1c", 0.5, 0.5, 0.5], ["As", "1d", 0, 0, 0.5], ["As", "2g", 0, 0.5, 0.8696]]}}, "notes_on_the_results": {"notes": ["Through its 6 As, La shares faces with 2 La, edges with 2 La, 9 Pd and 2 Ag, and corners with 8 La (La–As–La 127 to 140°), 10 Pd and 4 Ag. Through their 4 As, Pd1 and Pd2 each share edges with 4 La and 4 Pd, and corners with 8 La and 8 Pd (Pd–As–Pd 117 to 122°). Through its 3 As, Pd3 shares edges with 5 La and 2 Ag, and corners with 2 La, 10 Pd (Pd–As–Pd 107 to 122°) and 4 Ag. Through its 4 As, Ag shares edges with 4 La, 4 Pd and 4 Ag, and corners with 8 La, 8 Pd and 4 Ag (Ag–As–Ag 180°).", "The formation energy is relative to double hcp La, fcc Pd (ferromagnetic in r²SCAN, unlike the real metal; the moments lower that metal by about 10 meV per Pd atom), fcc Ag and black As (not its usual form).", "No lower state came from starting with parallel spins."]}, "run_times": {"relaxation_and_ground_state": ["The learned potential PET-MAD, first guess at the structure, which DFT may not use (10 atoms): 15 s on 4 vCPUs (Intel Xeon).", "r²SCAN single point, 5 runs (10 atoms): from 22 s (64 k-points, spin-polarised) to 40 s (432 k-points) on 4 vCPUs (Intel Xeon), summing to 2.5 min.", "r²SCAN relaxation (10 atoms, 196 k-points, 8 steps): 54 s on 4 vCPUs (Intel Xeon).", "r²SCAN relaxation (10 atoms, 432 k-points, 4 steps): 19 s on 16 vCPUs (AMD EPYC).", "r²SCAN single point with band energies (10 atoms, 256 k-points, bands at 115 k-points): 16 s on 16 vCPUs (AMD EPYC).", "Together these used 24 vCPU-minutes."]}}